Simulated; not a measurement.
{"formula": "NiScF5", "space_group": "C2/c", "property": "band gap", "method": {"name": "HSE06, without phonons or spin–orbit coupling", "program": "dft", "known_error": "In our tests on 44 magnetic insulators of 3d metals, HSE06 missed the measured gap, mostly an edge of absorption, by 0.7 eV on average, and was usually too wide."}, "notes": ["Excitations within a partly filled d shell can absorb light far below this gap.", "Coordinates of k are in the reciprocal axes of the conventional cell.", "The remaining notes are on the crystal's structure and ground state.", "r²SCAN+U can choose the wrong magnetic order, or give one to a crystal that really has none."], "structure": {"cell": {"a": 8.583, "b": 6.365, "c": 7.179, "beta": 114.25}, "sites": [["Ni", "4a", 0, 0, 0], ["Sc", "4e", 0, 0.4524, 0.25], ["F", "4e", 0, 0.1243, 0.25], ["F", "8f", 0.0123, 0.3158, 0.9576], ["F", "8f", 0.2501, 0.4647, 0.3671]], "relaxed_in": "r²SCAN+U (U = 2.4 eV on Ni)", "starting_structure": "a calculated one from the Alexandria database"}, "values": {"band_gap_eV": 6.31, "gap_type": "indirect", "valence_top_at": "zone-boundary point k = (0.5, 0.5, 0)", "conduction_bottom_at": "zone-boundary point k = (0, 0, 0.5)", "least_direct_gap_eV": 6.37, "least_direct_gap_at": "zone-boundary point k = (0, 0, 0.5)", "sizes_of_the_largest_moments_within_atomic_spheres_μB": {"Ni": 1.76}}, "ground_state": {"method": "r²SCAN+U", "program": "dft", "energy_above_hull_meV_per_atom": 44, "band_gap_eV": 5.2, "magnetic_order": "antiferromagnetic"}, "run_times": {"this_property": ["HSE06 single point with band energies (14 atoms, 45 k-points, bands at 6 k-points, spin-polarised): 39 s on 16 vCPUs (AMD EPYC)."]}}